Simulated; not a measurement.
{"formula": "Ni5(TeO3)4Br2", "space_group": "C2/c", "property": "a calculation that gave no result", "of": {"calculation": "magnetocrystalline anisotropy", "settings": {"functional": "r2SCAN", "self-consistent": false}}, "method": {"name": "magnetocrystalline anisotropy, for the crystal as relaxed in r²SCAN+U+rVV10 (U = 2.4 eV on Ni)", "program": "dft"}, "notes": ["The remaining notes are on the crystal's structure and ground state.", "In our tests on oxides of divalent Mn or Ni, the gap in r²SCAN with a U was mostly too narrow, by up to 1.8 eV.", "r²SCAN+U+rVV10 can choose the wrong magnetic order, or give one to a crystal that really has none."], "structure": {"cell": {"a": 20.033, "b": 5.234, "c": 16.198, "beta": 124.44}, "sites": [["Ni", "4e", 0, 0.2455, 0.25], ["Ni", "8f", 0.0095, 0.2184, 0.6225], ["Ni", "8f", 0.0859, 0.2152, 0.4701], ["Te", "8f", 0.1225, 0.3182, 0.1361], ["Te", "8f", 0.1449, 0.2853, 0.8794], ["Br", "8f", 0.2382, 0.3002, 0.5994], ["O", "8f", 0.0398, 0.1681, 0.1443], ["O", "8f", 0.0631, 0.4958, 0.3687], ["O", "8f", 0.0686, 0.379, 0.5685], ["O", "8f", 0.0753, 0.007, 0.8538], ["O", "8f", 0.0914, 0.1454, 0.017], ["O", "8f", 0.113, 0.3362, 0.7495]], "relaxed_in": "r²SCAN+U+rVV10 (U = 2.4 eV on Ni)", "starting_structure": "a measured one from the Crystallography Open Database"}, "ground_state": {"method": "r²SCAN+U+rVV10", "program": "dft", "energy_above_hull_meV_per_atom": 5, "magnetic_order": "antiferromagnetic"}, "notes_on_the_results": {"notes": ["The anisotropy is not settled, since the spins' response to spin–orbit coupling comes out unstable. An unstable response may be the method's fault, or the calculated collinear order may be no minimum."]}, "run_times": {"this_calculation": ["r²SCAN single point with force-theorem magnetic anisotropy, stopped by an error, 3 runs (46 atoms, 24 k-points, spin-polarised): 5.6 to 22 min each on 16 vCPUs, summing to 41 min."]}}